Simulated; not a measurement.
{"material": "amorphous SiO₂/largely crystalline HfO₂ with an oxide layer of Dy, at 10.9×10¹⁴ cations/cm²", "family": "thinner and thicker dipole layers between amorphous silica and largely crystalline hafnia", "design": {"dopant": "Dy", "codopant": null, "share": 50, "cations": 12}, "added_cations_1e14_per_cm2": {"Dy": 10.88}, "method": "Learned potentials made this structure. NEP89 quenched the two films, and PET-MAD relaxed them, and then, with every mass set to 25 u, melted the middle of the stack at 5000 K, held it at 3200 K for 4.5 ps, cooled it to 1400 K in 9 ps and then to 100 K, and relaxed it. r²SCAN in our DFT code at 500 eV (PAW, Γ point, dipole correction) then relaxed it for up to 12 steps, towards 0.12 eV/Å. Atoms tagged 0 stayed where the potentials put them, and those tagged 2 moved as one body. The undoped stacks' and crystalline oxides' values were calculated beforehand in our DFT code, with the same PAW files. A threshold shift is the vacuum step of a blank, which is the same stack with a layer of HfO₂, less this stack's. The learned potential is poor for open 4f shells, so it melted Y in place of Dy, and only the DFT relaxation tells the two apart. There Dy is trivalent, with its 4f electrons held in the core, so their levels are left out of the gap. The blank's layer has as many cations as this one. What HSE06 adds to the blank is taken from a blank with eight. No cell was tested for whether bonds still join the silica to the hafnia.", "check_against_measurements": "At this dose the method failed its check. With La, Al and Y, mean shifts from the blank were 0.37 V off, where predicting no shift gives 0.29, though the three came out in the measured order. From the stack with no layer, which wasn't the check's zero, they were 0.20 V off. The measured values were interpolated or scaled from other doses, and the other elements and quantities are unchecked at this one. Measured with Dy alone, in other stacks: about −0.25 V from a 1 nm cap, of which an unknown share reached the interface (Van Elshocht et al., Journal of Vacuum Science and Technology B 27, 209, 2009).", "limits": "There is no silicon channel, gate metal or fixed charge, and the layer was put at the interface by hand. The potentials have no explicit long-range electrostatics. PET-MAD's energies favour large dipoles more than r²SCAN's do, so it probably exaggerates differences between layers. The slab's free faces can set its gap. The melt's height is fixed by an assumed volume for each oxide, which the added thickness mostly repeats.", "note": "This is one small glass. Its step scatters from glass to glass by 0.6 to 1.2 V, depending on the layer, so only the mean of many is a prediction. A state's shares are as our DFT code divides it among the atoms, and another division would give other shares.", "caution": "Some of these results are doubtful; see the notes after them.", "zero_of_the_shifts": "The blank only adds HfO₂ to HfO₂, which should shift nothing, yet its vacuum step lies 0.41 ± 0.05 V from that of the stack with no layer, for an unknown cause. So the zero of these shifts is unsure by about that much, and those from the blank were mostly more negative than the measured ones.", "threshold_shift_of_all_cells_V": {"mean": -0.648, "standard_error": 0.07, "cells": 127, "mean_from_the_stack_with_no_layer": -0.243}, "r2SCAN": {"vacuum_step_hafnia_less_silica_eV": 0.825, "slab_gap_eV": 4.106, "highest_filled_state_shares": {"Si": 0.0, "O": 0.94, "Hf": 0.06, "Dy": 0.0}, "lowest_empty_state_shares": {"Si": 0.01, "O": 0.47, "Hf": 0.45, "Dy": 0.08}, "threshold_shift_V": -1.564, "largest_force_left_eV_per_angstrom": 0.322, "dopants": {"Dy": {"effective_coordination_number": 5.7, "oxygen_bond_angstrom": 2.299, "share_of_its_oxygens_on_Si": 0.42, "share_of_its_oxygens_on_Hf": 0.6}}, "Si_O_Si_bridges": 40, "oxygens_on_one_Si": 16, "O_O_bonds": 0}, "structure_from_the_learned_potentials": {"cell_angstrom": [10.5, 10.5, 32.0], "elements": "Si O O Si Si Si Si O O Si Si O Si O O O O O O Si O O Si O O O O Si O Si O Si O O O O O O Si O O O Si O Si O Si Si O Si O Si Si O O Si O O O O O O O Si O Si O O O O O O O O O O Hf O O O O O O Hf Hf O Hf Hf Hf Hf O Hf O O Hf Hf Hf O O O O O O Hf Hf O O O O O O O Hf O O Hf O O O O O Hf O Hf O O O O O O O Hf O Hf O Hf Hf O O O Hf O Hf Hf O Dy O O O O O O O Dy O O Dy O O Dy O O O Dy O Dy Dy Dy Dy Dy Dy O O Dy", "tags": "111001111100101010001101100110101000101010111000011100101001101101110101111211211211111112111211211121221121112122111221211122121221121121112211111111111111111111111111111111", "positions_angstrom": [[0.743, 1.054, 12.884], [4.659, 5.262, 10.551], [0.026, 10.141, 12.495], [3.596, 3.694, 6.856], [5.059, 10.08, 8.676], [8.124, 5.869, 13.328], [5.953, 1.065, 15.153], [8.235, 0.591, 11.795], [1.352, 1.765, 11.478], [4.447, 5.937, 12.033], [6.963, 6.134, 8.444], [6.933, 4.547, 8.734], [9.342, 10.065, 11.323], [4.485, 0.013, 5.466], [7.723, 4.41, 14.028], [4.47, 0.942, 7.98], [4.18, 9.95, 12.699], [0.477, 1.61, 8.123], [4.698, 9.013, 7.528], [1.615, 8.083, 7.315], [5.136, 10.222, 15.431], [10.182, 5.863, 9.638], [4.222, 6.594, 6.809], [9.254, 5.604, 12.219], [8.054, 3.471, 11.089], [10.227, 4.294, 7.465], [6.672, 10.283, 8.843], [4.784, 9.062, 11.515], [7.593, 0.748, 15.152], [5.058, 1.201, 6.463], [0.821, 4.334, 11.676], [3.952, 9.093, 6.064], [10.038, 10.5, 9.938], [4.401, 7.62, 5.528], [2.312, 8.982, 6.106], [0.42, 6.954, 7.243], [5.378, 5.298, 13.145], [8.428, 6.353, 7.741], [4.484, 3.794, 9.928], [5.656, 6.439, 7.551], [2.975, 5.628, 12.645], [4.059, 3.789, 8.404], [1.641, 3.236, 10.852], [3.298, 3.127, 10.886], [7.277, 3.26, 9.728], [4.502, 2.638, 6.012], [7.608, 0.792, 7.944], [0.862, 3.185, 7.94], [8.03, 2.126, 8.815], [7.39, 7.842, 11.181], [10.312, 2.163, 13.608], [10.497, 5.702, 11.216], [9.959, 5.845, 7.982], [2.048, 3.235, 6.84], [8.872, 8.503, 11.169], [10.395, 0.1, 8.377], [7.012, 7.031, 9.82], [1.39, 3.783, 9.367], [3.802, 5.15, 6.208], [4.325, 9.755, 10.084], [5.825, 1.889, 13.714], [8.996, 0.065, 7.515], [0.887, 5.81, 14.25], [8.198, 0.096, 16.567], [0.916, 9.347, 8.116], [1.787, 6.577, 13.128], [5.725, 2.782, 10.186], [4.368, 7.52, 11.698], [6.688, 1.162, 6.628], [4.285, 7.506, 17.552], [2.917, 7.122, 7.724], [7.206, 6.927, 12.515], [1.964, 6.438, 19.63], [1.416, 3.669, 21.996], [6.439, 8.316, 22.538], [6.752, 0.355, 26.534], [8.311, 4.825, 16.056], [4.885, 7.566, 20.434], [8.682, 6.132, 24.894], [6.186, 4.184, 19.453], [8.967, 9.9, 21.631], [9.946, 4.091, 24.153], [7.035, 8.168, 18.682], [8.875, 7.659, 17.853], [6.632, 2.827, 17.923], [9.388, 7.868, 19.736], [2.006, 0.542, 20.534], [5.258, 6.388, 22.038], [0.098, 2.482, 23.1], [5.28, 5.932, 25.404], [9.048, 7.611, 22.678], [5.625, 2.321, 23.609], [3.764, 10.058, 19.977], [3.592, 9.523, 25.362], [4.756, 9.276, 21.564], [10.342, 6.064, 23.535], [7.618, 7.71, 24.188], [3.945, 4.903, 21.519], [6.43, 9.979, 20.544], [9.619, 0.675, 17.101], [6.664, 4.933, 26.378], [8.229, 2.898, 16.629], [0.384, 7.633, 24.658], [5.512, 9.974, 25.344], [0.732, 7.706, 20.495], [3.939, 7.616, 23.042], [7.426, 2.798, 24.444], [6.351, 6.016, 23.686], [1.124, 9.537, 15.836], [3.352, 4.481, 18.817], [2.004, 2.595, 24.279], [0.0, 5.806, 21.365], [2.756, 0.667, 24.106], [6.078, 8.002, 25.514], [0.217, 7.204, 17.072], [7.731, 8.365, 20.923], [6.313, 2.451, 21.62], [6.397, 0.387, 23.727], [4.638, 4.219, 24.381], [0.628, 1.312, 19.148], [3.526, 6.663, 25.906], [2.9, 4.1, 23.385], [3.05, 4.502, 16.158], [1.757, 4.487, 20.217], [8.561, 9.389, 24.805], [9.905, 0.923, 24.249], [1.155, 8.479, 22.172], [8.917, 2.519, 26.483], [7.154, 6.257, 20.874], [1.853, 5.758, 23.872], [4.472, 1.409, 24.93], [10.041, 2.682, 17.775], [9.163, 2.85, 21.746], [8.194, 1.048, 25.365], [6.262, 4.645, 16.724], [10.228, 9.451, 23.424], [8.318, 4.174, 25.579], [5.099, 1.892, 18.885], [0.994, 0.802, 22.23], [3.968, 2.527, 22.434], [2.476, 7.79, 24.662], [1.471, 9.722, 24.41], [1.165, 0.026, 17.557], [4.697, 3.104, 20.544], [1.263, 9.356, 19.295], [0.002, 7.88, 15.038], [0.91, 6.927, 11.782], [5.371, 2.224, 16.207], [2.777, 2.392, 20.021], [1.3, 2.145, 16.746], [3.24, 3.073, 13.91], [8.628, 6.552, 14.75], [8.328, 2.591, 19.143], [3.311, 2.566, 17.587], [8.214, 5.813, 17.88], [0.128, 4.107, 19.164], [5.867, 6.272, 18.64], [2.126, 7.934, 13.932], [3.14, 0.236, 17.329], [2.541, 6.247, 17.508], [8.575, 9.007, 16.326], [3.463, 10.468, 22.432], [2.093, 0.734, 13.702], [8.089, 2.339, 12.932], [7.015, 0.451, 17.633], [1.32, 3.666, 14.876], [7.962, 1.194, 20.901], [4.885, 4.128, 14.868], [5.093, 9.728, 18.25], [8.693, 4.563, 20.426], [3.09, 9.664, 14.825], [10.228, 4.278, 16.376], [6.386, 9.074, 11.422], [3.868, 1.637, 12.541]]}, "structure_after_r2SCAN": {"cell_angstrom": [10.5, 10.5, 32.0], "elements": "Si O O Si Si Si Si O O Si Si O Si O O O O O O Si O O Si O O O O Si O Si O Si O O O O O O Si O O O Si O Si O Si Si O Si O Si Si O O Si O O O O O O O Si O Si O O O O O O O O O O Hf O O O O O O Hf Hf O Hf Hf Hf Hf O Hf O O Hf Hf Hf O O O O O O Hf Hf O O O O O O O Hf O O Hf O O O O O Hf O Hf O O O O O O O Hf O Hf O Hf Hf O O O Hf O Hf Hf O Dy O O O O O O O Dy O O Dy O O Dy O O O Dy O Dy Dy Dy Dy Dy Dy O O Dy", "tags": "111001111100101010001101100110101000101010111000011100101001101101110101111211211211111112111211211121221121112122111221211122121221121121112211111111111111111111111111111111", "positions_angstrom": [[0.749, 1.108, 12.942], [4.367, 5.357, 10.371], [-0.057, 10.202, 12.58], [3.596, 3.694, 6.856], [5.059, 10.08, 8.676], [8.266, 6.123, 13.113], [5.941, 1.512, 14.976], [8.256, 0.774, 11.717], [1.324, 1.795, 11.494], [4.501, 6.0, 11.867], [6.963, 6.134, 8.444], [6.933, 4.547, 8.734], [9.327, 10.188, 11.32], [4.485, 0.013, 5.466], [7.978, 4.692, 13.836], [4.47, 0.942, 7.98], [4.297, 9.962, 12.774], [0.477, 1.61, 8.123], [4.698, 9.013, 7.528], [1.615, 8.083, 7.315], [5.253, 10.659, 15.459], [10.309, 5.91, 9.584], [4.222, 6.594, 6.809], [9.44, 5.976, 12.043], [8.195, 3.608, 10.998], [10.227, 4.294, 7.465], [6.672, 10.283, 8.843], [4.826, 9.152, 11.517], [7.595, 1.304, 14.91], [5.058, 1.201, 6.463], [0.955, 4.429, 11.702], [3.952, 9.093, 6.064], [10.097, 10.538, 9.95], [4.401, 7.62, 5.528], [2.312, 8.982, 6.106], [0.42, 6.954, 7.243], [5.521, 5.088, 12.652], [8.428, 6.353, 7.741], [4.468, 3.812, 9.926], [5.656, 6.439, 7.551], [3.227, 5.905, 12.938], [4.059, 3.789, 8.404], [1.663, 3.246, 10.855], [3.31, 3.08, 10.863], [7.316, 3.294, 9.729], [4.502, 2.638, 6.012], [7.608, 0.792, 7.944], [0.862, 3.185, 7.94], [8.03, 2.126, 8.815], [7.388, 7.969, 11.067], [10.304, 2.26, 13.57], [10.728, 5.834, 11.133], [9.959, 5.845, 7.982], [2.048, 3.235, 6.84], [8.87, 8.625, 11.139], [10.395, 0.1, 8.377], [7.002, 7.14, 9.726], [1.39, 3.783, 9.367], [3.802, 5.15, 6.208], [4.309, 9.823, 10.089], [5.763, 2.132, 13.471], [8.996, 0.065, 7.515], [0.88, 6.192, 14.101], [8.249, 0.647, 16.285], [0.916, 9.347, 8.116], [1.927, 6.874, 13.08], [5.768, 2.89, 10.234], [4.474, 7.582, 11.571], [6.688, 1.162, 6.628], [3.801, 7.948, 16.626], [2.917, 7.122, 7.724], [7.161, 6.98, 12.323], [1.772, 7.078, 19.13], [1.282, 4.387, 21.595], [6.287, 9.003, 22.137], [6.605, 1.064, 26.131], [8.401, 5.377, 15.843], [4.705, 8.193, 19.968], [8.535, 6.84, 24.491], [6.003, 4.882, 19.073], [8.844, 10.622, 21.28], [9.799, 4.8, 23.75], [6.693, 8.688, 18.011], [8.609, 8.182, 17.465], [6.576, 3.524, 17.595], [9.225, 8.647, 19.257], [1.927, 1.179, 20.222], [5.168, 7.032, 21.59], [-0.045, 3.193, 22.704], [5.133, 6.64, 25.0], [8.889, 8.324, 22.276], [5.472, 3.043, 23.232], [3.701, 10.783, 19.628], [3.446, 10.232, 24.959], [4.598, 9.89, 21.179], [10.197, 6.765, 23.138], [7.472, 8.418, 23.785], [3.82, 5.557, 21.113], [6.342, 10.58, 20.103], [9.691, 1.217, 16.695], [6.518, 5.642, 25.974], [8.216, 3.461, 16.359], [0.238, 8.341, 24.255], [5.365, 10.683, 24.94], [0.575, 8.346, 20.074], [3.814, 8.293, 22.591], [7.279, 3.507, 24.041], [6.194, 6.725, 23.283], [1.215, 9.652, 15.899], [3.27, 5.142, 18.393], [1.857, 3.303, 23.876], [-0.186, 6.519, 20.958], [2.61, 1.375, 23.703], [5.931, 8.711, 25.111], [-0.15, 7.525, 16.639], [7.661, 9.044, 20.611], [6.188, 3.163, 21.256], [6.251, 1.096, 23.323], [4.491, 4.927, 23.977], [0.503, 1.879, 18.865], [3.379, 7.372, 25.503], [2.745, 4.804, 22.994], [2.903, 4.894, 15.806], [1.695, 5.156, 19.816], [8.414, 10.098, 24.402], [9.758, 1.632, 23.846], [0.992, 9.138, 21.747], [8.77, 3.227, 26.08], [7.047, 6.969, 20.525], [1.706, 6.466, 23.468], [4.326, 2.118, 24.527], [10.003, 3.208, 17.537], [9.031, 3.53, 21.359], [8.047, 1.756, 24.961], [6.203, 5.228, 16.309], [10.089, 10.157, 23.057], [8.172, 4.883, 25.176], [5.107, 2.475, 18.56], [0.928, 1.528, 21.898], [3.807, 3.189, 22.047], [2.329, 8.499, 24.258], [1.324, 10.43, 24.007], [1.167, 0.571, 17.253], [4.58, 3.751, 20.177], [1.232, 9.998, 19.011], [-0.063, 8.425, 14.662], [1.285, 6.983, 11.565], [5.374, 2.746, 15.932], [2.687, 3.034, 19.604], [1.269, 2.641, 16.487], [3.157, 3.16, 13.834], [8.629, 6.992, 14.461], [8.226, 3.284, 18.834], [3.25, 3.129, 17.25], [8.104, 6.262, 17.706], [0.065, 4.701, 18.828], [5.456, 6.868, 18.107], [2.125, 8.302, 13.76], [3.14, 0.794, 17.007], [2.087, 6.66, 16.931], [8.563, 9.573, 15.941], [3.327, 11.091, 22.061], [2.087, 0.709, 13.719], [8.087, 2.54, 12.89], [7.169, 1.066, 17.422], [1.229, 3.97, 14.574], [7.813, 1.898, 20.534], [4.718, 4.508, 14.56], [5.212, 10.613, 18.002], [8.569, 5.276, 20.008], [3.308, 9.637, 15.114], [10.281, 4.758, 16.137], [6.423, 9.214, 11.346], [3.783, 1.613, 12.566]]}, "notes_on_the_results": {"known_limit": "Where our DFT code holds a lanthanide's 4f shell in the core, it uses pslibrary's PAW files with an added f projector. That projector was set by agreement with VASP, so a repeat in VASP isn't wholly independent. "}, "run_times": ["melt and quench of 2 cells with the learned potential PET-MAD, 64 runs (174 atoms): 2,479 to 5,408 s each on 4 vCPUs (AMD EPYC, Intel Xeon).", "r²SCAN relaxation in our DFT code, 127 runs (174 atoms): 151 to 1,354 s each on 16 vCPUs (AMD EPYC, Intel Xeon).", "HSE06 single point in our DFT code, 4 runs (174 atoms): 646 to 1,273 s each on 16 vCPUs (AMD EPYC, Intel Xeon)."]}